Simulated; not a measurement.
{"formula": "Ba3Si23", "space_group": "Pm-3n", "property": "orbital make-up of the electronic states", "method": {"name": "r²SCAN, with Löwdin's projections of the states", "program": "our DFT code", "known_error": "In our tests on 61 crystals, our DFT code and VASP agreed within 0.05 eV on a centre and 1 point on a share nine times in ten, but another choice of orbitals often changes a share by 10 to 60% of itself, and typically moves a centre by 0.1 eV, or by 0.3 for an early metal's d and 0.7 for a metal's p."}, "notes": ["Our DFT code projects the states on free atoms' orbitals, made orthogonal by Löwdin's method, and our own script averages over energy, so counts and shares are approximate.", "A shell's centre is the mean energy of the middle 80% of its filled states, over all its element's atoms, and its marks are the means around their 10% and 90% points. Its count includes its share of the bonds, so a formally empty shell has one too.", "Energies are from the Fermi level, and states are counted down to −17 eV. A shell may have gaps between its marks, so its centre is a mean and needn't be a level. Weight in a distant band can pull a mark far out, and the centre too.", "Densities of states are of both spins, and are converged to about 5%, except beside narrow peaks and in dips. Those at the Fermi level are averaged over about 0.1 eV, so beside a steep edge they take in its tail.", "The rest of the states lies in shells that aren't named, such as most elements' outer s, or in no orbital, as between the atoms. Most metals' empty p shells aren't projected on, so their neighbours' counts and shares take in part of that weight.", "The empty d shell of Ba is projected on for the shares, and not for the counts.", "The d shell of Ba is wide enough to take in part of the neighbours' states, so its weight at the Fermi level can be too high.", "These states are calculated without spin–orbit coupling, which would split Ba 5p."], "values": {"filled_shells": {"Ba 5p": {"electrons_per_atom": 6.0, "centre_eV": -14.63, "lower_mark_eV": -14.8, "upper_mark_eV": -13.5}, "Si 3p": {"electrons_per_atom": 2.9, "centre_eV": -4.57, "lower_mark_eV": -9.6, "upper_mark_eV": -1.9}}, "states_at_the_fermi_level_per_eV_per_atom": 0.45, "mean_states_per_eV_per_atom_in_ranges_from_the_fermi_level": {"−1.5 to 0 eV": 0.15, "−0.3 to 0 eV": 0.49, "0 to 0.3 eV": 0.37, "0 to 1.5 eV": 0.51}, "shares_at_the_fermi_level_percent": {"Si 3p": 58, "Ba 5d": 24, "the rest": 17}, "states_at_the_fermi_level_per_eV_per_atom_of_its_element": {"Ba 5d": 0.96, "Si 3p": 0.3}}, "structure": {"cell": {"a": 10.268}, "sites": [["Ba", "6c", 0.25, 0, 0.5], ["Si", "6d", 0.25, 0.5, 0], ["Si", "16i", 0.1842, 0.1842, 0.1842], ["Si", "24k", 0, 0.1206, 0.304]], "relaxed_in": "r²SCAN", "starting_structure": "a calculated one from the Alexandria database"}, "ground_state": {"method": "r²SCAN", "program": "our DFT code", "energy_above_hull_meV_per_atom": 54, "magnetic_order": "none"}, "notes_on_the_results": {"notes": ["Within 1.5 eV of the Fermi level the density of states, per eV and atom and averaged over about 0.1 eV, is highest (0.68) at +1.40 eV. Unaveraged, it is under 0.002, as in a gap or a very light band, from about −1.81 to −0.91 eV."]}, "run_times": {"this_property": ["Our DFT code, r²SCAN single point with density of states, 2 runs (52 atoms, 4×4×4 k-mesh, 7×7×7 k-mesh for the density of states): 1.8 to 1.9 min each on 16 vCPUs (Intel Xeon).", "Of these, the runs added for the analysis of the shells (methods run: r²SCAN) used 29 vCPU-minutes.", "Of these, the runs added for the analysis of the Fermi level (methods run: r²SCAN) used 30 vCPU-minutes.", "A calculation may also rest on runs that weren't added for it."]}}